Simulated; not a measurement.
{"formula": "KCuPuSe3", "space_group": "Cmcm", "property": "relaxed structure and formation energy", "method": {"name": "r²SCAN+rVV10", "program": "dft", "known_error": "On compounds of Pa to Cm in our tests, with or without rVV10, it missed over 50 measured formation enthalpies by 0.07 to 0.08 eV per atom and 147 volumes by 2.2% on average."}, "notes": ["A learned potential took the relaxation's first steps, and DFT finished it. No distortion of lower symmetry was looked for, except any that an order of spins or orbitals brings, so the crystal may be unstable against one.", "The values with spin–orbit coupling rest on a further run, with no atom moved and the spins started along c. All the others leave it out. With Pa to Cm we haven't tested the coupling's effect on the formation energy against measurement, and it can differ much between functionals and between programs.", "The hull is built from a list of measured and predicted phases of these elements, in the same method. Most of those were relaxed by a learned potential and then loosely by DFT, which in a few left the potential's cell as it was.", "In our tests the cohesive energies of 22 transition metals missed by 0.4 eV per atom on average, and a compound carries its elements' errors in proportion.", "In our tests the cohesive energies of Th to Cm missed by up to 1 eV per atom.", "The density takes Pu's mass number as 244.", "A label such as Se1 counts that element's sites, in the structure's order.", "The formation energy is relative to bcc K, fcc Cu, distorted δ-Pu (not its usual form, antiferromagnetic in r²SCAN+rVV10, unlike the real metal) and trigonal Se.", "Our list of phases has no other structure of this formula, so none was compared.", "A partly filled 5f shell has several states in r²SCAN, and a calculation can end in one that is up to 0.1 eV per atom above the lowest, with another gap and another ranking of the magnetic orders.", "The moments on plutonium are the spins alone, without the orbital moment, which opposes the spin and is usually as large or larger. The real moments on plutonium, and their order, may be quite different, or they may vanish. With five 5f electrons plutonium's real moment is about 1 μB at most, and with six it is zero, so a larger spin here doesn't mean a larger real moment.", "Plutonium has no stable isotope, so this crystal is radioactive.", "r²SCAN+rVV10 can choose the wrong magnetic order, or give one to a crystal that really has none."], "caution": "Some of these results are doubtful; see the notes after them.", "values": {"formation_energy_eV_per_atom": -1.346, "energy_above_hull_meV_per_atom": 0, "cohesive_energy_eV_per_atom": 4.16, "band_gap_eV": 0.22, "gap_is_direct": false, "least_direct_gap_eV": 0.38, "density_g_per_cm3": 6.25, "volume_Å3_per_atom": 25.84, "magnetic_order": "antiferromagnetic", "kind_of_order_is_decided_in_this_method": false, "net_moment_μB_per_formula_unit": 0.0, "formation_energy_with_spin_orbit_eV_per_atom": -1.353, "band_gap_with_spin_orbit_eV": 0.18, "dimensions_of_bonding": 3, "is_polar": false, "nearest_neighbours_Å": {"Cu–Se": 2.41, "Pu–Se": 2.82, "K–Se": 3.28}, "neighbours": {"K": "8 Se (2 at 3.28, 4 at 3.38 and 2 at 3.71 Å)", "Cu": "4 Se (2 at 2.41 and 2 at 2.49 Å) [CuSe₄ tetrahedron]", "Pu": "6 Se (2 at 2.82 and 4 at 2.83 Å) [PuSe₆ octahedron, angles 86 to 94°]", "Se1": "2 Cu at 2.49 Å (111° apart), 2 Pu at 2.82 Å and 2 K at 3.28 Å", "Se2": "1 Cu at 2.41 Å, 2 Pu at 2.83 Å and 3 K (2 at 3.38 and 1 at 3.71 Å)"}, "shortest_distances_of_other_pairs_Å": {"Cu–Pu": 3.4, "K–Cu": 3.73}, "lowest_mixture_of_other_formulas": [{"formula": "K2Cu2PuSe4", "space_group": "C2/m", "share_of_atoms": 0.75, "formation_energy_eV_per_atom": -1.192, "structure_is_from": "Alexandria"}, {"formula": "PuSe2", "space_group": "P2_1/c", "share_of_atoms": 0.25, "formation_energy_eV_per_atom": -1.658, "structure_is_by_analogy": true}], "energy_above_that_mixture_meV_per_atom": -37}, "structure": {"cell": {"a": 4.118, "b": 14.148, "c": 10.646}, "sites": [["K", "4c", 0, 0.2542, 0.25], ["Cu", "4c", 0, 0.534, 0.25], ["Pu", "4a", 0, 0, 0], ["Se", "4c", 0, 0.9345, 0.25], ["Se", "8f", 0, 0.3714, 0.562]], "relaxed_in": "r²SCAN+rVV10", "before_relaxation": {"source": "a calculated one from the Open Quantum Materials Database", "space_group": "Cmcm", "cell": {"a": 4.117, "b": 14.561, "c": 10.622}, "sites": [["K", "4c", 0, 0.253, 0.25], ["Cu", "4c", 0, 0.534, 0.25], ["Pu", "4a", 0, 0, 0], ["Se", "4c", 0, 0.9354, 0.25], ["Se", "8f", 0, 0.374, 0.5602]]}}, "notes_on_the_results": {"notes": ["Through its 4 Se, Cu shares edges with 4 Pu, and corners with 2 Cu (Cu–Se–Cu 111°). Through its 6 Se, Pu shares edges with 4 Cu and 2 Pu, and corners with 2 Pu (Pu–Se–Pu 142°). That count leaves out K.", "The relaxed crystal is itself among the listed phases, one built by analogy with a form of KCuUSe₃.", "The magnetic order is undecided, since the lowest states are too close to rank with confidence.", "Its gap is called direct or indirect in the zone of the magnetic cell, which is twice as large as the crystal's primitive cell and folds its bands. r²SCAN puts the filled 5f levels of plutonium too high and the empty ones too low, so the real gap may be much wider than r²SCAN's.", "Spin–orbit coupling changes the gap by at most a third, and on average narrows the direct gaps by under a third of the least one, so the bands are taken not to be inverted by it. Its band edges weren't searched for again with spin–orbit coupling, so its gap with that may be too wide."]}, "run_times": {"relaxation_and_ground_state": ["The learned potential PET-OMat, first guess at the structure, which DFT may not use (12 atoms): 13 s on 4 vCPUs (AMD EPYC).", "r²SCAN+rVV10 single point, 3 runs (12 atoms, spin-polarised): from 2.1 min (80 k-points, light settings) to 12 min (48 k-points) on 4 vCPUs (Intel Xeon), summing to 17 min.", "r²SCAN+rVV10 single point, 14 runs (spin-polarised): from 42 s (24 atoms, 40 k-points, light settings) to 8.4 min (24 atoms, 72 k-points) on 16 vCPUs (AMD EPYC), summing to 48 min.", "r²SCAN+rVV10 relaxation, 3 runs (spin-polarised): from 3.0 min to 7.0 min (both of those: 24 atoms, 36 k-points, 2 steps) on 16 vCPUs (AMD EPYC), summing to 13 min.", "r²SCAN+rVV10 single point with band energies, 3 runs (24 atoms, spin-polarised): from 4.0 min (20 k-points, bands at 13 k-points) to 14 min (72 k-points, bands at 74 k-points) on 16 vCPUs, summing to 24 min.", "r²SCAN+rVV10+SOC single point with band energies (24 atoms, 20 k-points, bands at 13 k-points): 8.1 min on 16 vCPUs (AMD EPYC).", "Together these used 26 vCPU-hours."]}}